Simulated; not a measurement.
{"formula": "LiBi2IrO6", "space_group": "P2_1/c", "property": "electric field gradients and quadrupole couplings", "method": {"name": "r²SCAN", "program": "dft", "known_error": "These runs use the DFT code's usual PAW data, as the ground state did."}, "notes": ["Spin–orbit coupling is left out, which can move the gradients at and beside Bi and Ir. In our tests it moved some heavy elements' by next to nothing, and Bi's in Bi₂Se₃ by over half.", "The gradients are those of the magnetic state, whose order, uneven filling of the orbitals or slight distortion can give a site a gradient or an asymmetry that the structure's symmetry forbids. Where it makes a site's atoms differ, the largest is given. An NQR line leaves out the hyperfine field of that order, which would split it.", "The gradient at Ir depends on how its open d shell is filled, which spin–orbit coupling, left out here, can change. In our tests on four salts of Fe with nearly degenerate d orbitals, the splittings were mostly 1.6 to 3 times too large.", "The remaining notes are on the crystal's structure and ground state.", "The magnetic orders were compared without spin–orbit coupling, which is strong on Ir, and can change which is lowest.", "r²SCAN can choose the wrong magnetic order, or give one to a crystal that really has none."], "caution": "Some of these results are doubtful; see the notes after them.", "structure": {"cell": {"a": 5.474, "b": 5.923, "c": 9.428, "beta": 124.17}, "sites": [["Li", "2a", 0, 0, 0], ["Bi", "4e", 0.2258, 0.0766, 0.7279], ["Ir", "2d", 0.5, 0, 0.5], ["O", "4e", 0.1545, 0.0456, 0.2574], ["O", "4e", 0.2046, 0.668, 0.0232], ["O", "4e", 0.3812, 0.2354, 0.0622]], "relaxed_in": "r²SCAN", "starting_structure": "a guess, made by putting other elements into another crystal's structure, and relaxing or resizing it with learned potentials"}, "values": {"sites": {"Li": {"Vzz_1e21_V_per_m2": -0.092, "asymmetry": 0.91, "isotope": "7Li", "quadrupole_coupling_size_MHz": 0.089, "highest_NQR_line_MHz": 0.05}, "Bi": {"Vzz_1e21_V_per_m2": -26.9, "asymmetry": 0.07, "Vzz_axis": "at 18° to its shortest bond (to O)", "isotope": "209Bi", "quadrupole_coupling_size_MHz": 274, "highest_NQR_line_MHz": 45.7}, "Ir": {"Vzz_1e21_V_per_m2": 3.95, "asymmetry": 0.72, "isotope": "191Ir", "quadrupole_coupling_size_MHz": 78.0, "highest_NQR_line_MHz": 42.3}, "O1": {"Vzz_1e21_V_per_m2": 5.62, "asymmetry": 0.93, "isotope": "17O", "quadrupole_coupling_size_MHz": 3.48, "highest_NQR_line_MHz": 0.932}, "O2": {"Vzz_1e21_V_per_m2": 5.82, "asymmetry": 0.55, "isotope": "17O", "quadrupole_coupling_size_MHz": 3.6, "highest_NQR_line_MHz": 1.03}, "O3": {"Vzz_1e21_V_per_m2": -4.06, "asymmetry": 0.61, "isotope": "17O", "quadrupole_coupling_size_MHz": 2.51, "highest_NQR_line_MHz": 0.71}}}, "ground_state": {"method": "r²SCAN", "program": "dft", "energy_above_hull_meV_per_atom": 7, "magnetic_order": "antiferromagnetic"}, "notes_on_the_results": {"notes": ["The gradients are for atoms at rest. Vzz is the tensor's principal value of largest size. A coupling is the size of eQVzz/h, for the isotope's tabulated quadrupole moment Q (Stone, IAEA, INDC(NDS)-0833, 2021, and for Bi arXiv:2503.19488). A site's number counts its element's sites in the structure's order.", "Among the atoms of Bi, Vzz lies along 2 different directions.", "By Löwdin's projections in the DFT code, Bi's p orbital along the axis of Vzz holds 0.60 electrons, and the two across it 0.52 each on average. These counts move charge from anions to cations, so they compare only between sites with like neighbours, and to about 0.03 electron. In our tests an imbalance of under 0.2 electron followed the gradient poorly.", "The gradient at Ir is less sure than the known error says.", "Where the asymmetry is near 1, Vzz's sign and axis say little.", "The remaining notes are on the crystal's structure and ground state.", "Without a U, the gap in r²SCAN of a compound with moments on an open d shell can be several times too narrow.", "We don't give the band gap with spin–orbit coupling, which is in doubt."]}, "run_times": {"this_property": ["r²SCAN single point with electric field gradients (40 atoms, 80 k-points, spin-polarised): 1.8 min on 16 vCPUs (Intel Xeon).", "r²SCAN single point (40 atoms, 80 k-points, spin-polarised): 77 s on 16 vCPUs (Intel Xeon).", "Together these used 49 vCPU-minutes."]}}